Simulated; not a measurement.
{"formula": "BaCaAs2", "space_group": "P-6m2", "property": "dielectric response", "method": {"name": "r²SCAN perturbation theory for the field, and r²SCAN+rVV10 finite displacements for the vibrations, at 0 K", "program": "dft", "known_error": "In our tests against measurements, in r²SCAN, electronic permittivities of main-group and closed-shell compounds were typically 4% too high (65 crystals), and static ones under 20 were 4% off (85, mostly measured at room temperature)."}, "notes": ["The indices and the reflectance, at normal incidence, hold well below the gap and above the vibrations, and the polarisability is by Clausius and Mossotti's relation. A single permittivity is a mean over directions, and the single index and the reflectance follow from the mean electronic permittivity. The principal indices are listed lowest first, and the birefringence is their spread.", "Tensors have x along a and y in the plane of a and b, and a Born tensor is that of the atom at its site's listed position, with a row for each direction of the field.", "The listed frequencies are harmonic, at Γ and transverse, with each degenerate set given once. Stability away from Γ wasn't calculated.", "The static permittivity is for a cell that keeps its shape, so it leaves out any part from a piezoelectric strain."], "caution": "Some of these results are doubtful; see the notes after them.", "values": {"static_permittivity": 12.5, "electronic_permittivity": 7.38, "ionic_permittivity": 5.08, "refractive_index": 2.72, "principal_refractive_indices": [2.506, 2.506, 3.094], "birefringence": 0.588, "reflectance_below_the_gap": 0.213, "electronic_polarisability_Å3_per_formula_unit": 20.2, "static_permittivity_tensor": [[10.3, 0, 0], [0, 10.3, 0], [0, 0, 16.9]], "electronic_permittivity_tensor": [[6.28, 0, 0], [0, 6.28, 0], [0, 0, 9.58]], "born_charges_e": [{"site": "Ba", "mean": 2.59, "tensor": [[2.18, 0, 0], [0, 2.18, 0], [0, 0, 3.41]]}, {"site": "Ca", "mean": 1.75, "tensor": [[2.06, 0, 0], [0, 2.06, 0], [0, 0, 1.14]]}, {"site": "As", "mean": -2.17, "tensor": [[-2.12, 0, 0], [0, -2.12, 0], [0, 0, -2.27]]}], "infrared_active_frequencies_cm-1": [103, 113, 188, 205], "permittivity_that_each_adds": [1.37, 2.32, 0.11, 1.28], "other_optical_frequencies_cm-1": [101, 231], "highest_polar_longitudinal_frequency_cm-1": 237}, "structure": {"cell": {"a": 4.751, "c": 6.362}, "sites": [["Ba", "1a", 0, 0, 0], ["Ca", "1d", "1/3", "2/3", 0.5], ["As", "2i", "2/3", "1/3", 0.3019]], "relaxed_in": "r²SCAN+rVV10", "starting_structure": "a calculated one from the Open Quantum Materials Database"}, "ground_state": {"method": "r²SCAN+rVV10", "program": "dft", "energy_above_hull_meV_per_atom": 2, "magnetic_order": "none"}, "notes_on_the_results": {"notes": ["The least direct gap is only 0.74 eV in r²SCAN+rVV10, whose gaps are usually too narrow, so the electronic permittivity and the figures that grow with it may be too large. In our tests r²SCAN's ε∞ was 7% above measurement in GaAs, but 29% in Cu₂O, whose band edge has d states.", "Of the 5.08 that the ions add to the mean permittivity, 2.32 comes from the vibration at 113 cm⁻¹ (kinetic energy 51% Ba and 49% As), 1.37 from that at 103 cm⁻¹ (58% Ba and 32% As) and 1.28 from that at 205 cm⁻¹ (78% Ca and 22% As). The polar vibrations' mean frequency, weighted by what each adds and taken over inverse squares, is 122 cm⁻¹.", "The lowest optical vibration's kinetic energy is 100% As, and the highest one's 100% As.", "With so narrow a gap the electronic permittivity can be far off.", "The remaining notes are on the crystal's structure and ground state.", "In r²SCAN+rVV10, a gap as narrow as this crystal's is often half the real one, or less."]}, "run_times": {"this_property": ["r²SCAN+rVV10 finite-difference Γ-point phonons with their ground state (4 atoms, 384 k-points): 29 s on 16 vCPUs (AMD EPYC).", "r²SCAN DFPT permittivity and Born charges with their ground state (4 atoms, 384 k-points, 968-point k-mesh for the density and further k-points of its own for the field's response): 56 s on 4 vCPUs (AMD EPYC).", "Together these used 11 vCPU-minutes."]}}